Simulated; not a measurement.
{"formula": "TlBi2", "space_group": "P6/mmm", "property": "electron–phonon coupling and superconductivity", "method": {"name": "An attempt at harmonic phonons and their coupling to the electrons by linear response in r²SCAN, without spin–orbit coupling", "program": "dft", "known_error": "In our tests, several metals that have been made had an imaginary phonon in PBEsol, and of the 48 that didn't, three had one in r²SCAN."}, "notes": ["The second relaxation and the linear response have no dispersion forces."], "structure": {"cell": {"a": 5.666, "c": 3.369}, "sites": [["Tl", "1a", 0, 0, 0], ["Bi", "2d", "1/3", "2/3", 0.5]], "relaxed_in": "r²SCAN+rVV10", "starting_structure": "a calculated one from the Materials Project"}, "values": {"electron_phonon_coupling_lambda": null, "superconducting_temperature_K": null}, "measured": ["The measured electron–phonon coupling is 1.63 (quoted by Yang et al., arXiv:2204.04863, 2022).", "The measured superconducting critical temperature is 6.2 K, by resistivity, magnetisation and heat capacity, on a polycrystal (Yang et al., arXiv:2204.04863, 2022).", "The measured Sommerfeld coefficient is 8.63 mJ/K² per mole of formula units, below 4 K, by relaxation calorimetry, on a polycrystal (Yang et al., arXiv:2204.04863, 2022).", "The coupling isn't measured directly. It is fitted to a tunnelling spectrum, or worked out from the critical temperature with an assumed Coulomb repulsion.", "A measured coefficient includes the enhancement of the electrons' mass by phonons and by spin fluctuations."], "ground_state": {"method": "r²SCAN+rVV10", "program": "dft", "energy_above_hull_meV_per_atom": 18, "magnetic_order": "none"}, "notes_on_the_results": {"notes": ["No value is given. In r²SCAN it has an imaginary harmonic phonon, of 2.3i meV at q = (0.5, 0, 0.5) in the reciprocal axes of the cell that is given. The crystal may distort, or be held by its atoms' own motion, or the functional may be wrong. A mode this small can also come from too few k-points. In that phonon, Bi has 76% of the atoms' mean square displacement and Tl 24%. That displacement is 76% along c and 24% in the plane of a and b. Of the mean square motion between Bi and its nearest neighbours (Bi), 67% is along the bonds and the rest across them. The interpolated phonons have a larger imaginary one, of 4.7i meV, which may be a real instability or the interpolation's fault. For the linear response, the crystal was first relaxed again in r²SCAN, where its volume is 2.4% larger. Spin–orbit coupling is left out, which may matter with Tl and Bi."]}, "run_times": {"this_property": ["r²SCAN single point (3 atoms, 112 k-points): 3 s on 4 vCPUs (Intel Xeon 6975P-C).", "r²SCAN relaxation, 2 runs (3 atoms): 10 s (2,736 k-points, 4 steps) and 11 s (539 k-points, 5 steps) on 4 vCPUs.", "r²SCAN DFPT electron–phonon coupling with its ground state, Boltzmann resistivity and Eliashberg equations, completed despite an imaginary phonon (3 atoms, 432 k-points, 16-point q-mesh, 5,488-point fine k- and q-mesh): 4.1 min on 16 vCPUs (AMD EPYC).", "Together these used 67 vCPU-minutes."]}}